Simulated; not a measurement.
{"formula": "Cs2Pd3Se4", "space_group": "Fmmm", "property": "dielectric response", "method": {"name": "r²SCAN perturbation theory for the field, and r²SCAN+rVV10 finite displacements for the vibrations, at 0 K", "program": "dft", "known_error": "In our tests against measurements, in r²SCAN, electronic permittivities over 5, in transition metals' compounds, were typically 16% too high (12 crystals), and static ones under 20 in those compounds were 13% off (10, mostly measured at room temperature)."}, "notes": ["In our tests on crystals that have gaps under 1.5 eV and no Pb or Bi, the electronic permittivity was up to 40% off.", "The indices and the reflectance, at normal incidence, hold well below the gap and above the vibrations, and the polarisability is by Clausius and Mossotti's relation. A single permittivity is a mean over directions, and the single index and the reflectance follow from the mean electronic permittivity. The principal indices are listed lowest first, and the birefringence is their spread.", "Tensors have x along a and y in the plane of a and b, and a Born tensor is that of the atom at its site's listed position, with a row for each direction of the field. An element's sites are numbered in the structure's order.", "The listed frequencies are harmonic, at Γ and transverse, with each degenerate set given once. Stability away from Γ wasn't calculated.", "The remaining notes are on the crystal's structure and ground state.", "The gap in r²SCAN+rVV10 is typically 20 to 30% too narrow, by our tests."], "caution": "Some of these results are doubtful; see the notes after them.", "structure": {"cell": {"a": 6.489, "b": 11.108, "c": 14.085}, "sites": [["Cs", "8i", 0, 0, 0.346], ["Pd", "4a", 0, 0, 0], ["Pd", "8e", 0.25, 0.25, 0], ["Se", "16m", 0, 0.1677, 0.1152]], "relaxed_in": "r²SCAN+rVV10", "starting_structure": "a calculated one from the Materials Project"}, "values": {"static_permittivity": 9.25, "electronic_permittivity": 6.82, "ionic_permittivity": 2.42, "refractive_index": 2.61, "principal_refractive_indices": [2.275, 2.747, 2.783], "birefringence": 0.508, "reflectance_below_the_gap": 0.199, "electronic_polarisability_Å3_per_formula_unit": 40.0, "static_permittivity_tensor": [[9.78, 0, 0], [0, 10.1, 0], [0, 0, 7.9]], "electronic_permittivity_tensor": [[7.54, 0, 0], [0, 7.74, 0], [0, 0, 5.18]], "born_charges_e": [{"site": "Cs", "mean": 1.48, "tensor": [[1.44, 0, 0], [0, 1.64, 0], [0, 0, 1.36]]}, {"site": "Pd1", "mean": 0.45, "tensor": [[-0.32, 0, 0], [0, 1.14, 0], [0, 0, 0.51]]}, {"site": "Pd2", "mean": 0.45, "tensor": [[0.8, 0.7, 0], [0.73, 0.05, 0], [0, 0, 0.51]]}, {"site": "Se", "mean": -1.08, "tensor": [[-1.04, 0, 0], [0, -1.13, 0.12], [0, 0.03, -1.06]]}], "infrared_active_frequencies_cm-1": [55, 64, 72, 82, 94, 116, 116, 128, 202, 220, 231, 233, 249], "permittivity_that_each_adds": [0.83, 0.66, 0.68, 0.0, 0.01, 0.0, 0.0, 0.0, 0.0, 0.07, 0.09, 0.08, 0.0], "other_optical_frequencies_cm-1": [55, 62, 63, 95, 149, 150, 170, 171, 180, 201, 217], "highest_polar_longitudinal_frequency_cm-1": 249}, "measured": ["Measured on Cs2Pd3Se4 (monoclinic, Cs2Pd3S4 type, C2/m): static permittivity 8 (approximate value)."], "ground_state": {"method": "r²SCAN+rVV10", "program": "dft", "energy_above_hull_meV_per_atom": 0, "magnetic_order": "none"}, "notes_on_the_results": {"notes": ["The least direct gap is only 1.30 eV in r²SCAN+rVV10, whose gaps are usually too narrow, so the electronic permittivity and the figures that grow with it may be too large. In our tests r²SCAN's ε∞ was 7% above measurement in GaAs, but 29% in Cu₂O, whose band edge has d states.", "Of the 2.42 that the ions add to the mean permittivity, 0.83 comes from the vibration at 55 cm⁻¹ (kinetic energy 68% Cs, 17% Se and 15% Pd), 0.68 from that at 72 cm⁻¹ (70% Cs, 15% Pd and 14% Se) and 0.66 from that at 64 cm⁻¹ (70% Cs, 15% Se and 15% Pd). The polar vibrations' mean frequency, weighted by what each adds and taken over inverse squares, is 65 cm⁻¹.", "The lowest optical vibration's kinetic energy is 68% Cs, 17% Se and 15% Pd, and the highest one's 74% Pd and 26% Se.", "The structure's symmetry forbids piezoelectricity.", "The remaining notes are on the crystal's structure and ground state.", "An estimate puts this formula's other structure higher. It rests on a stored DFT result in the DFT code's r²SCAN, shifted by a fit to the scale of the DFT code's r²SCAN+rVV10. Only the shift depends on a structure that a learned potential relaxed."]}, "run_times": {"this_property": ["r²SCAN+rVV10 finite-difference Γ-point phonons with their ground state (9 atoms, 5×5×5 k-mesh): 63 s on 16 vCPUs (AMD EPYC).", "r²SCAN DFPT permittivity and Born charges with their ground state (9 atoms, 5×5×5 k-mesh, further k-points of its own for the field's response): 19 s on 16 vCPUs (AMD EPYC).", "Together these used 22 vCPU-minutes."]}}